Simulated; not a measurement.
{"reaction": "PdCp(allyl) → PdCp + allyl", "what": "Loss of allyl from (allyl)(cyclopentadienyl)palladium as a radical, in the gas", "ligands": {"Cp": "cyclopentadienyl", "allyl": "allyl"}, "about": "Each species is calculated as one uncharged molecule in vacuum, in its lowest form found, whatever its form in a real solid, liquid or vapour. Molecules are chosen to fill series, and some have never been made.", "series": ["Loss of allyl from MCp(allyl) as a radical, in the gas", "Loss of allyl from Pd(allyl)Z as a radical, in the gas"], "method": {"program": "The DFT code, in Gaussian basis sets, with all electrons and scalar relativity (X2C).", "structures": "Shapes, conformers and spins were searched with the learned potential OrbMol-v2. The lowest few of each spin were then relaxed in PBE0-D3(BJ), which also gave the harmonic vibrations. That used x2c-TZVPPall on C and H, and the energies' basis on other atoms.", "energies": "Single points on those structures, each with a search for lower electronic states, in x2c-TZVPPall (quadruple zeta from K on) with added diffuse functions, and with no counterpoise correction. Open shells are unrestricted, and so is a singlet where that lowers it. Each species has the spin that is lowest in ωB97M-V, which is the main method. ωB97M(2) is a double hybrid. Its second-order term can fail badly for a partly filled d shell, above all in the first row.", "CCSD(T)": "On restricted Hartree–Fock orbitals, in x2c-TZVPPall, plus MP2's change on going to x2c-QZVPPall with added diffuse functions. Hf to Hg instead have cc-pwCVTZ-PP and cc-pwCVQZ-PP, with core potentials. The valence is correlated, with any shells just under it, and the rest is frozen. It isn't extrapolated to a complete basis. Where CCSD(T)'s reference wasn't Hartree–Fock's lowest determinant, both runs of MP2 kept that reference, by maximum overlap. ", "thermal_terms": "An ideal gas at 1 bar, of rigid rotors with PBE0-D3(BJ)'s unscaled harmonic vibrations. The entropy of modes under about 100 cm⁻¹ is damped by Grimme's formula. Only one conformer counts, so entropies and free energies of floppy molecules are rough. All the methods share these terms, and the spin–orbit shift.", "charges_and_bond_orders": "Intrinsic charges and spin populations come from the DFT code's own form of intrinsic atomic orbitals, and bond orders are Wiberg–Mayer indices in similar orbitals.", "spin_orbit_coupling": "Its shift is that of self-consistent two-component PBE0, in a triple-zeta basis with spin–orbit core potentials on heavy atoms. A light degenerate radical has its first-order lowering instead, and a free F, Cl or Br atom has its hydride's shift plus that lowering (an atom's from the DFT code's built-in PBE atom)."}, "check_against_measurements": "This reaction counts as unchecked, as the check had too few cases like it. On 30 measured transition metals' bond enthalpies (nearly all to F, Cl or methyl, and none of them to Zr or Hf), ωB97M-V is off by a mean of 18 kJ/mol (4.8%), and passes the marks that were set beforehand.", "check_of_the_search": "Of 139 random reactions that were searched again, with 2.5 times the effort and other random starts, 0 of 263 species and 2 of 32 saddles came out over 4 kJ/mol lower. The largest fall in a barrier was 41 kJ/mol (13%). The reaction enthalpies moved by a mean of 0.1 kJ/mol (0.04%). That leaves out 1 whose repeat hadn't ended.", "doubts": ["Some of these results are doubtful; see the notes after them."], "products_less_reactants": {"enthalpy_at_298_K_kJ_per_mol": {"ωB97M-V": 279.3, "PBE0-D3(BJ)": 292.5, "r²SCAN-D4": 308.2, "ωB97M(2)": 327.0, "CCSD(T)": 327.9}, "agreement": "The 5 values agree on its sign. They span 49 kJ/mol, or 17% of ωB97M-V's.", "its_parts_kJ_per_mol": {"ωB97M-V electronic energy": 296.3, "spin–orbit shift": -2.0, "PBE0-D3(BJ) zero-point energy": -19.7, "heating to 298 K": 4.7}, "PBE0-D3(BJ)_entropy_at_298_K_J_per_mol_K": 194, "ωB97M-V_Gibbs_energy_at_1_bar_kJ_per_mol": {"298 K": 221, "500 K": 181, "700 K": 140}, "D3(BJ)_dispersion's_part_of_PBE0's_value_kJ_per_mol": 13.2}, "the_broken_bond_in_PBE0-D3(BJ)": {"ligand": "allyl", "binds": "by 3 of its 3 possible donor atoms", "distances_Å": {"Pd–C": [2.066, 2.117, 2.117]}, "sum_of_those_bonds'_orders": 1.34, "ligand's_intrinsic_charge_e": -0.2, "ligand's_Bader_charge_e": -0.06, "electronic_energy_to_part_the_unrelaxed_fragments_kJ_per_mol": 358, "their_relaxation_afterwards_kJ_per_mol": {"the rest": -1, "the ligand": -46}}, "ceilings_on_the_rate": {"method": "A rough ceiling, as no path was searched: the equilibrium constant, times the rate at which the two products would rejoin if every collision of hard spheres 5 Å across did so, and at most kT/h. A barrier to rejoining, a change of spin or the need to line up makes the real rate lower, perhaps by powers of ten. It's the forward rate alone, in the high-pressure limit, so a small molecule at a reactor's pressure can be far slower, and a surface far faster. The rates aren't checked against measurements, and an error of 10 kJ/mol changes one 8-fold at 300 °C. The methods share their entropies, whose error can be tenfold too, and isn't in the spread.", "200 °C": {"log10_of_the_rate_per_s": {"ωB97M-V": -10.7, "PBE0-D3(BJ)": -12.2, "r²SCAN-D4": -13.9, "ωB97M(2)": -16.0, "CCSD(T)": -16.1}, "spread_across_methods_in_powers_of_ten": 5.4, "in_ωB97M-V": {"set_by": "the products' parting", "ΔH_kJ_per_mol": 280, "log10_of_the_prefactor_of_exp(−ΔH/RT)_per_s": 20.1}}, "300 °C": {"log10_of_the_rate_per_s": {"ωB97M-V": -5.3, "PBE0-D3(BJ)": -6.5, "r²SCAN-D4": -8.0, "ωB97M(2)": -9.7, "CCSD(T)": -9.8}, "spread_across_methods_in_powers_of_ten": 4.4, "in_ωB97M-V": {"set_by": "the products' parting", "ΔH_kJ_per_mol": 279, "log10_of_the_prefactor_of_exp(−ΔH/RT)_per_s": 20.1}}, "400 °C": {"log10_of_the_rate_per_s": {"ωB97M-V": -1.6, "PBE0-D3(BJ)": -2.6, "r²SCAN-D4": -3.8, "ωB97M(2)": -5.3, "CCSD(T)": -5.3}, "spread_across_methods_in_powers_of_ten": 3.8, "in_ωB97M-V": {"set_by": "the products' parting", "ΔH_kJ_per_mol": 279, "log10_of_the_prefactor_of_exp(−ΔH/RT)_per_s": 20.1}}}, "species": [{"species": "PdCp(allyl)", "name": "(allyl)(cyclopentadienyl)palladium", "formula": "C8H10Pd", "spin": "singlet", "spins_tried": ["singlet", "triplet"], "starts_relaxed": {"by the learned potential": 38, "by DFT, until clearly higher": 3}, "in_PBE0-D3(BJ)": {"bonds_to_the_centre": [{"ligand": "Cp", "count": 1, "binds": "by 5 of its 5 possible donor atoms", "distances_Å": {"Pd–C": [2.273, 2.274, 2.287, 2.411, 2.414]}, "sum_of_those_bonds'_orders": 0.74, "ligand's_intrinsic_charge_e": -0.51}, {"ligand": "allyl", "count": 1, "binds": "by 3 of its 3 possible donor atoms", "distances_Å": {"Pd–C": [2.066, 2.117, 2.117]}, "sum_of_those_bonds'_orders": 1.34, "ligand's_intrinsic_charge_e": -0.2}], "angles_degrees": {"Cp–Pd–allyl": [175]}, "centre's_charge_e": {"intrinsic": 0.72, "Bader": 0.37}, "dipole_moment_D": 1.22, "highest_filled_level_eV": -5.47, "orbital_gap_eV": 4.35, "zero_point_energy_kJ_per_mol": 405.0, "entropy_at_298_K_J_per_mol_K": 392, "strongest_harmonic_infrared_bands_[cm⁻¹,km/mol]": [[283, 16], [567, 17], [784, 95], [1040, 33], [1399, 22]], "atoms_Å": "Pd 0.000 0.000 0.000; C -2.077 -0.311 -0.872; C -1.760 -1.613 -0.356; C -0.640 -2.080 -1.038; C -0.251 -1.075 -1.988; C -1.200 -0.026 -1.947; H -2.914 0.297 -0.563; H -2.281 -2.114 0.445; H -0.127 -3.014 -0.868; H 0.566 -1.159 -2.688; H -1.220 0.848 -2.577; C 1.998 0.525 0.461; C 1.187 0.497 1.616; C 0.067 1.357 1.624; H 2.177 1.463 -0.053; H 2.764 -0.231 0.332; H 1.295 -0.287 2.357; H 0.136 2.342 1.174; H -0.678 1.251 2.403"}}, {"species": "PdCp", "name": "(cyclopentadienyl)palladium", "formula": "C5H5Pd", "spin": "doublet", "⟨S²⟩_in_ωB97M-V": 0.754, "spins_tried": ["doublet", "quartet"], "starts_relaxed": {"by the learned potential": 30, "by DFT, until clearly higher": 2}, "in_PBE0-D3(BJ)": {"bonds_to_the_centre": [{"ligand": "Cp", "count": 1, "binds": "by 5 of its 5 possible donor atoms", "distances_Å": {"Pd–C": [2.298, 2.357, 2.361, 2.372, 2.375]}, "sum_of_those_bonds'_orders": 1.01, "ligand's_intrinsic_charge_e": -0.51}], "centre's_charge_e": {"intrinsic": 0.51, "Bader": 0.29}, "centre's_intrinsic_spin_population": 0.55, "dipole_moment_D": 1.54, "highest_filled_level_eV": -5.01, "orbital_gap_eV": 2.53, "zero_point_energy_kJ_per_mol": 211.5, "entropy_at_298_K_J_per_mol_K": 328, "strongest_harmonic_infrared_bands_[cm⁻¹,km/mol]": [[756, 124], [998, 19], [1043, 22], [1063, 4], [1390, 10]], "atoms_Å": "Pd 0.000 0.000 0.000; C -0.664 1.962 -0.995; C -0.395 2.310 0.366; C 0.965 2.068 0.591; C 1.564 1.644 -0.654; C 0.568 1.625 -1.637; H -1.623 2.047 -1.485; H -1.115 2.670 1.084; H 1.496 2.219 1.519; H 2.612 1.428 -0.801; H 0.696 1.381 -2.680"}}, {"species": "allyl", "name": "allyl radical", "formula": "C3H5", "smiles": "[CH2]C=C", "spin": "doublet", "⟨S²⟩_in_ωB97M-V": 0.783}], "notes_on_the_results": {"doubts": ["ωB97M-V's reaction energy is 49 kJ/mol below CCSD(T)'s 345 (both electronic), so the main value is unsure.", "In PBE0-D3(BJ), PdCp keeps 1 stray imaginary mode, of up to 119i cm⁻¹, which pushing the atoms that way didn't remove.", "The DFT code warned of allyl in CCSD(T) (reference not lowest), so that method's value is less sure."]}, "run_times": ["search over shapes, conformers and spins, with the learned potential OrbMol-v2, 3 runs (8 to 19 atoms): 24 to 121 s each on 4 vCPUs (AMD EPYC).", "PBE0-D3(BJ) relaxations and vibrations, in the DFT code (19 atoms): 261 s on 8 vCPUs (AMD EPYC).", "single points in four functionals, with PBE0's charges and bond orders, in the DFT code (19 atoms): 153 s on 8 vCPUs (AMD EPYC).", "PBE0-D3(BJ) relaxations and vibrations, in the DFT code, 2 runs (8 to 11 atoms): 36 to 645 s each on 4 vCPUs (AMD EPYC).", "single points in four functionals, with PBE0's charges and bond orders, in the DFT code, 2 runs (8 to 11 atoms): 14 to 470 s each on 4 vCPUs (AMD EPYC).", "PBE0 single points without and with spin–orbit coupling, in the DFT code (19 atoms): 12 s on 8 vCPUs (AMD EPYC).", "CCSD(T) in a triple-zeta basis, and MP2 in a quadruple-zeta one, in the DFT code (19 atoms): 344 s on 32 vCPUs (AMD EPYC).", "PBE0 single points without and with spin–orbit coupling, in the DFT code, 2 runs (8 to 11 atoms): 6 to 135 s each on 4 vCPUs (AMD EPYC).", "CCSD(T) in a triple-zeta basis, and MP2 in a quadruple-zeta one, in the DFT code (11 atoms): 773 s on 16 vCPUs (AMD EPYC).", "CCSD(T) in a triple-zeta basis, and MP2 in a quadruple-zeta one, in the DFT code, 2 runs (8 atoms): 27 to 34 s each on 8 vCPUs (AMD EPYC).", "PBE0-D3(BJ) single points of the two unrelaxed fragments, in the DFT code (11 atoms): 26 s on 4 vCPUs (AMD EPYC)."]}